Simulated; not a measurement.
{"title": "A matched pair for the selective deposition of Mo: MoOCl₄, with no inhibitor, on TiSi₂(001) and on SiO₂", "precursor": "MoOCl₄ [tetrachlorooxomolybdenum]", "co-reactant": "H₂ [hydrogen]", "series": ["Selective deposition: MoOCl₄ [tetrachlorooxomolybdenum], with no inhibitor, on two surfaces. The first is each member in turn, and the second is amorphous SiO₂ with 4.1 OH per nm²", "Selective deposition: each precursor, with no inhibitor, on two surfaces. The first is bare C54-TiSi₂(001), and the second is amorphous SiO₂ with 4.1 OH per nm²"], "method": "Plane-wave PAW DFT, on periodic slabs. Learned potentials quenched any glass and proposed the poses and paths, and r²SCAN+rVV10 refined the lowest, so it gives the structures, bond lengths and charges. The other functionals' energies are single points on those structures, with hybrids only where the slab has a gap. A lower pose or path may exist, and only a few sorts of first reaction were searched.", "known_errors": "Such calculations failed our test of whether they predict a measured selectivity. A kinetic rule, which we fixed beforehand, turned their energies into a call of growth on one surface, on the other, or with no selectivity. It was right for 22 of 50 published cases (44%), where always saying “no selectivity” is right for 25. Of the 25 selective cases it got 6 and had 3 backwards, and it called 9 of the other 25 selective. Where all the functionals agreed it was right for 19 of 38. On 24 further cases it got 11, as does that same guess. This tests the slabs, the energies and that rule together, and says nothing of any one energy's accuracy. The simpler comparisons of rates that are given here weren't tested themselves, and neither they nor the methods' agreement should be read as a forecast of whether or where a film grows. Each surface is one small, ideal patch, which is taken to stay as it is. A rate is that of the most reactive site that was found, however scarce, so a face with few such sites can seem as reactive as one with many. Steps, grain boundaries, dirt, later reactions, the precursor's decomposition in the gas and the growth of nuclei are left out, so a ratio of first steps' rates isn't a film's selectivity. This method's transition states missed our check against measurements: r²SCAN+rVV10 put 18 of 19, mostly of small molecules on silicon and metals, lower against the gas than experiments do, and was off by 0.38 eV on average (76% of their mean size, or 3.7 decades in a rate at 250 °C), and rev-vdW-DF2 by 0.30 eV (59%). A second check judged r²SCAN+rVV10's mean errors by pass marks that we fixed beforehand. Its measurements are mostly of small molecules, and its desorptions mostly of weakly bound ones, near 200 K. The 55 free-energy barriers to desorption from metals were 22% off, mostly too high, which passes, but is no better than guessing one value for all (rev-vdW-DF2 was 30% off, mostly too low, and misses). Without Au and Ag r²SCAN+rVV10's error is 32%, which would miss. The 31 on bare oxides and graphite were 18% off, which passes (rev-vdW-DF2 was 29% off, and misses). The 20 prefactors of desorption were 1.5 decades off, mostly too high, which only just passes, but is no better than guessing one value for all. The 16 free-energy barriers to a first reaction on metals were 26% off, mostly too low, which misses (rev-vdW-DF2 was 26% off, mostly too low, and misses). The 14 free-energy barriers to a layer's decomposition on metals were 51% off, mostly too high, which misses, and is no better than guessing one value for all (rev-vdW-DF2 was 50% off, and misses). The worst was four times too high, in a perfect layer that left its fragments no free site, and 3 more layers gave no value. The 10 chances that a precursor reacts at a collision were 4.2 decades off, too high in 8, which misses, and is no better than guessing one value for all (rev-vdW-DF2 was 4.0 decades off, too high in 8, and misses). About half of those references are our estimates from the dose that saturates a face, whereas the calculation is for its best site. The 12 chances that H₂ or CH₄ reacts at a collision with a metal were 1.6 decades off, too high in 12, which passes (rev-vdW-DF2 was 1.0 decades off, too high in 10, and passes). The 43 full layers' densities were 27% off, which misses. On metals the outcome was right for 42 of 43 molecules that react on heating, and 18 of 27 that leave whole, which misses. Another 5 of its slowest cases hadn't ended. No rate was checked for a precursor of Mo, Ru or Hf, on a native oxide, or for any precursor on a layer. The TiSi₂(001) slab isn't in its lowest form. The values here count from the slab as it was prepared, unless they say otherwise. We didn't test whether a state has taken a lower form. The SiO₂ slab isn't in its lowest form. The values here count from the slab as it was prepared, unless they say otherwise.", "definitions": "Energies are electronic ones, in eV, with no zero-point term. A binding energy, a top and a reaction energy count from the surface and the molecule apart, and are negative where they lie lower. A reaction's top is its highest saddle, or what stands in for one, and its products may lie higher still. Its barrier is that top above the whole molecule's bound state, as it's given. No barrier was searched between that state and the gas or a path's start, so the desorption barrier is taken as the binding's size. A reaction's values are those of the site where its path was followed, and its product may lie lower at another. A table of the fastest reaction's rates takes each method's own fastest at each temperature. A star marks what is bound to the surface, and ·H a molecule or ligand that has taken up a hydrogen.", "rates": {"about": "Rates are by transition-state theory, from each named method's energies on r²SCAN+rVV10's structures, with a value for each temperature. The spread is the range of the methods' logarithms. rev-vdW-DF2 and optB88-vdW are close kin, so their agreement shows little. Gases are ideal, with their translation, rigid rotation, symmetry number and spin. Calculated vibrations are r²SCAN+rVV10's harmonic ones, of the whole molecule and of the surface's light atoms that it engages. A small imaginary one counts as real, and any under 50 cm⁻¹ is raised to that. Estimated vibrations come from a rule of ours, which turns a gas's rigid motions into soft vibrations and is fitted to calculated ones, so their prefactors are only typical ones. On 919 calculated states, most of them outside that fit, it misses the free energy's thermal part by 12% on average (about 13-fold in a rate at 280 °C), and by far more with bulky ligands, so it's shifted to match a like calculated state where there is one. Where H₂ meets a precursor's fragment, the estimate for a top or an added product is instead the median of the like calculated ones, which misses those by 7% on average. Every site is taken to cover 0.2 nm², to match the calculated one, to ignore its neighbours and to trap each molecule that strikes it while it's empty. Desorption follows from that by detailed balance. “At once” marks a constant over kT/h, about 10¹³ s⁻¹, where this theory fails and no spread is given. A reaction's rate is how fast an unreacted site is converted for good, if that were its only reaction. A product can fall back until its by-product leaves, or until a further step uses it up, which is assumed to take a second. Only the time that a site spends unreacted is counted, so a rate can exceed that step's. A reaction with no barrier, whose product lies below the bound molecule, is taken straight from the gas, with no wait as that molecule, so its rate is an upper limit. An H atom that splits off an arriving molecule on a metal is assumed not to return. The rate includes the wait for a molecule, so it can't exceed the collisions, and methods that all reach that limit may still differ on the barrier. Tunnelling, other conformers and a weakly bound molecule's free gliding are left out, so the spread isn't the whole error. These are single steps on an ideal face, and not rates of growth.", "celsius": [250, 400, 550], "pressures_Pa": {"precursor": 10, "co-reactant": 100}}, "surfaces": {"TiSi₂(001)": {"is": "bare C54-TiSi₂(001)", "note": "This four-layer slab takes a slight (2×1) distortion, which is calculated and not a measured one.", "work_function_eV": {"r²SCAN+rVV10": 3.84}}, "SiO₂": {"is": "amorphous SiO₂ with 4.1 OH per nm²", "note": "This is one patch of 1.5 nm² of one glass, whose sites differ from each other and from other patches'. It has strained small rings, and hollows about 5 Å deep.", "slab's_band_edges_from_the_vacuum_eV": {"r²SCAN+rVV10": {"highest_filled": -8.15, "lowest_empty": -1.93}, "HSE06-D3(BJ)": {"highest_filled": -9.09, "lowest_empty": -1.75}}}}, "precursor_on_the_clean_surfaces": {"TiSi₂(001)": {"cell": "1.57 nm², 96 atoms before the gas, 3×3 k-points and 540 eV", "doubts": ["Some of these results are doubtful; see the notes after them."], "whole_molecule": {"held_by": "1 bond between its O and the face's Ti, 2 bonds between its Mo and the face's Si, 3 bonds between its Cl and the face's Ti and 2 bonds between its Cl and the face's Si", "shortest_distances_Å": {"its O to the face's Ti": 1.77, "its Mo to the face's Si": 2.5, "its Cl to the face's Ti": 2.35}, "its_most_stretched_bond": "Mo–O, by 19%", "bader_charge_of_the_bound_molecule_e": -2.09, "binding_energy_eV": {"r²SCAN+rVV10": -6.88, "rev-vdW-DF2": -6.35, "optB88-vdW": -6.39, "spread": "0.53 eV (8%)"}, "vibrations": "calculated", "desorption": {"log10_prefactor_per_second_at_400_C": 18.4, "log10_rate_constant_per_second": {"r²SCAN+rVV10": [-46.6, -32.1, -23.0], "rev-vdW-DF2": [-41.6, -28.2, -19.7], "optB88-vdW": [-41.9, -28.5, -20.0], "spread": [5.0, 3.9, 3.3]}}}, "fastest_reaction_by_r²SCAN+rVV10_at_400_C": {"equation": "MoOCl₄ → MoOCl₂* + Cl* + Cl*, in which further bonds part too", "doubts": ["Some of these results are doubtful; see the notes after them."], "sort": "scission of its Mo–Cl bond", "bader_charge_of_the_gas's_atoms_at_its_end_e": -2.0, "reaction_energy_eV": {"r²SCAN+rVV10": -6.88, "rev-vdW-DF2": -6.51, "optB88-vdW": -6.56, "spread": "0.37 eV (5%)"}, "vibrations": "calculated", "notes_on_the_results": {"doubts": ["No barrier was found on the path to its product, so its rate is an upper limit.", "Bonds other than its own changed too, and the energies include that."]}}, "log10_rate_of_the_fastest_reaction_per_site_per_second": {"r²SCAN+rVV10": [4.2, 4.1, 4.1], "rev-vdW-DF2": [4.2, 4.1, 4.1], "optB88-vdW": [4.2, 4.1, 4.1], "spread": [0.0, 0.0, 0.0]}, "notes_on_the_results": {"doubts": ["The search for poses also met a reacted state (MoOCl₄ → MoCl₂* + O* + Cl* + Cl*) at about -7.6 eV in r²SCAN+rVV10, below the bound molecule and every product on the surface that is given. No path to it is given, so the molecule may be held more firmly than these values and rates suggest."]}}, "SiO₂": {"cell": "1.45 nm², 101 atoms before the gas, 1×1 k-points and 540 eV", "whole_molecule": {"held_by": "1 bond between its Mo and the face's O and 1 hydrogen bond between its Cl and the face's H", "shortest_distances_Å": {"its Mo to the face's O": 2.42, "its Cl to the face's H": 2.36}, "its_most_stretched_bond": "Mo–Cl, by 4%", "bader_charge_of_the_bound_molecule_e": -0.02, "binding_energy_eV": {"r²SCAN+rVV10": -0.96, "rev-vdW-DF2": -0.78, "optB88-vdW": -0.95, "HSE06-D3(BJ)": -0.97, "ωB97M-V": -0.99, "spread": "0.21 eV (22%)"}, "vibrations": "calculated", "desorption": {"log10_prefactor_per_second_at_400_C": 17.2, "log10_rate_constant_per_second": {"r²SCAN+rVV10": [9.2, 11.0, 12.1], "rev-vdW-DF2": [10.9, 12.3, 13.2], "optB88-vdW": [9.3, 11.0, 12.1], "HSE06-D3(BJ)": [9.0, 10.9, 12.0], "ωB97M-V": [8.9, 10.7, 11.9], "spread": [2.0, 1.6, 1.3]}}}, "fastest_reaction_by_r²SCAN+rVV10_at_400_C": {"equation": "O–H* + MoOCl₄ → O–MoOCl₃* + HCl", "doubts": ["Some of these results are doubtful; see the notes after them."], "sort": "exchange of its Cl with the face's O–H", "lengths_at_its_top_Å": {"O–Mo, forming": 3.18}, "barrier_eV": {"r²SCAN+rVV10": 0.66, "rev-vdW-DF2": 0.58, "optB88-vdW": 0.61, "HSE06-D3(BJ)": 0.63, "ωB97M-V": 0.68, "spread": "0.10 eV (15%)"}, "top_eV": {"r²SCAN+rVV10": -0.3, "rev-vdW-DF2": -0.2, "optB88-vdW": -0.33, "HSE06-D3(BJ)": -0.34, "ωB97M-V": -0.31, "spread": "0.14 eV (47%)"}, "reaction_energy_with_the_by_product_in_the_gas_eV": {"r²SCAN+rVV10": 0.03, "rev-vdW-DF2": 0.08, "optB88-vdW": -0.03, "HSE06-D3(BJ)": -0.04, "ωB97M-V": -0.06, "spread": "0.14 eV"}, "the_same_with_the_product_settled_to_a_lower_form_which_the_rates_do_not_use_eV": {"r²SCAN+rVV10": -0.5, "rev-vdW-DF2": -0.35, "optB88-vdW": -0.5, "HSE06-D3(BJ)": -0.54, "ωB97M-V": -0.63, "spread": "0.28 eV (56%)"}, "desorption_barrier_of_the_by_product_eV": {"r²SCAN+rVV10": 0.5, "rev-vdW-DF2": 0.4, "optB88-vdW": 0.44, "HSE06-D3(BJ)": 0.42, "ωB97M-V": 0.36, "spread": "0.14 eV (28%)"}, "vibrations": "calculated", "log10_prefactor_per_second_at_400_C": 13.0, "notes_on_the_results": {"doubts": ["Its top is that of an earlier step, on the one way that DFT traced back from its path's start, and another way might be lower."]}}, "log10_rate_of_the_fastest_reaction_per_site_per_second": {"r²SCAN+rVV10": [1.4, 1.0, 0.8], "rev-vdW-DF2": [0.5, 0.3, 0.2], "optB88-vdW": [1.8, 1.3, 1.0], "HSE06-D3(BJ)": [1.9, 1.4, 1.1], "ωB97M-V": [1.6, 1.1, 0.9], "spread": [1.4, 1.1, 0.9]}, "other_reactions": [{"equation": "O–H* + MoOCl₄ → O–MoCl₄(OH)*", "doubts": ["Some of these results are doubtful; see the notes after them."], "r²SCAN+rVV10": {"top_eV": -0.11, "reaction_energy_eV": -0.13}, "notes_on_the_results": {"doubts": ["At 400 °C its product mostly falls back.", "Its product is only a shoulder just past the saddle, and no settled form of it was found."]}}]}}, "co_reactant_on_the_clean_surface": {"TiSi₂(001)": {"cell": "1.57 nm², 96 atoms before the gas, 3×3 k-points and 510 eV", "whole_molecule": {"held_by": "no bond or hydrogen bond, going by distances", "shortest_distances_Å": {"its H to the face's Ti": 2.03}, "its_most_stretched_bond": "H–H, by 6%", "bader_charge_of_the_bound_molecule_e": -0.09, "binding_energy_eV": {"r²SCAN+rVV10": -0.43, "rev-vdW-DF2": -0.39, "optB88-vdW": -0.37, "spread": "0.06 eV (14%)"}, "vibrations": "calculated", "desorption": {"log10_prefactor_per_second_at_400_C": 14.6, "log10_rate_constant_per_second": {"r²SCAN+rVV10": [11.5, 12.2, 12.6], "rev-vdW-DF2": [11.9, 12.5, 12.9], "optB88-vdW": [12.1, 12.7, 13.0], "spread": [0.6, 0.5, 0.4]}}}, "fastest_reaction_by_r²SCAN+rVV10_at_400_C": {"equation": "H₂ → H* + H*", "doubts": ["Some of these results are doubtful; see the notes after them."], "sort": "scission of its H–H bond", "lengths_at_its_top_Å": {"H–H, parting": 1.29}, "bader_charge_of_the_gas's_atoms_at_its_end_e": -1.39, "barrier_eV": {"r²SCAN+rVV10": 0.38, "rev-vdW-DF2": 0.41, "optB88-vdW": 0.44, "spread": "0.06 eV (16%)"}, "top_eV": {"r²SCAN+rVV10": -0.05, "rev-vdW-DF2": 0.02, "optB88-vdW": 0.07, "spread": "0.12 eV"}, "reaction_energy_eV": {"r²SCAN+rVV10": -0.54, "rev-vdW-DF2": -0.45, "optB88-vdW": -0.41, "spread": "0.13 eV (24%)"}, "vibrations": "calculated", "log10_prefactor_per_second_at_400_C": 12.5, "notes_on_the_results": {"doubts": ["By r²SCAN+rVV10 at 400 °C its H could return within a second, so its rate holds only if that H is carried off."]}}, "log10_rate_of_the_fastest_reaction_per_site_per_second": {"r²SCAN+rVV10": [4.5, 4.3, 4.2], "rev-vdW-DF2": [3.8, 3.8, 3.8], "optB88-vdW": [3.3, 3.4, 3.5], "spread": [1.2, 0.9, 0.7]}}}, "co_reactant_on_what_the_precursor_leaves_at_250_C": {"SiO₂": {"the_fragment": "It's the product of O–H* + MoOCl₄ → O–MoOCl₃* + HCl. The fragment is taken as given. By r²SCAN+rVV10 at 250 °C and 10 Pa it forms at 10^1.4 s⁻¹ for each site. That first reaction has doubts of its own. An atom that is called the face's may be the fragment's.", "cell": "1.45 nm², 105 atoms before the gas, 1×1 k-points and 540 eV", "whole_molecule": {"held_by": "no bond or hydrogen bond, going by distances", "shortest_distances_Å": {"its H to the face's Cl": 3.47}, "bader_charge_of_the_bound_molecule_e": 0.0, "binding_energy_eV": {"r²SCAN+rVV10": -0.02, "rev-vdW-DF2": -0.02, "optB88-vdW": -0.03, "HSE06-D3(BJ)": -0.04, "ωB97M-V": -0.03, "spread": "0.02 eV"}, "vibrations": "calculated", "desorption": {"log10_prefactor_per_second_at_400_C": 11.1, "log10_rate_constant_per_second": {"r²SCAN+rVV10": [12.0, 11.8, 11.6], "rev-vdW-DF2": [11.9, 11.8, 11.6], "optB88-vdW": [11.9, 11.7, 11.6], "HSE06-D3(BJ)": [11.8, 11.7, 11.5], "ωB97M-V": [11.9, 11.7, 11.6], "spread": [0.2, 0.1, 0.1]}}}, "fastest_reaction_by_r²SCAN+rVV10_at_400_C": {"equation": "MoOCl₃* + H₂ → MoHOCl₂* + HCl", "sort": "transfer of its hydrogen to the fragment's Cl", "lengths_at_its_top_Å": {"H–H, parting": 0.79, "H–Cl, forming": 2.05, "Mo–H, forming": 2.06}, "barrier_eV": {"r²SCAN+rVV10": 1.24, "rev-vdW-DF2": 1.26, "optB88-vdW": 1.28, "HSE06-D3(BJ)": 1.26, "ωB97M-V": 1.21, "spread": "0.07 eV (6%)"}, "top_eV": {"r²SCAN+rVV10": 1.21, "rev-vdW-DF2": 1.24, "optB88-vdW": 1.25, "HSE06-D3(BJ)": 1.22, "ωB97M-V": 1.18, "spread": "0.07 eV (6%)"}, "reaction_energy_with_the_by_product_in_the_gas_eV": {"r²SCAN+rVV10": 1.04, "rev-vdW-DF2": 1.02, "optB88-vdW": 1.09, "HSE06-D3(BJ)": 0.84, "ωB97M-V": 0.74, "spread": "0.35 eV (34%)"}, "desorption_barrier_of_the_by_product_eV": {"r²SCAN+rVV10": 0.39, "rev-vdW-DF2": 0.35, "optB88-vdW": 0.45, "HSE06-D3(BJ)": 0.42, "ωB97M-V": 0.39, "spread": "0.10 eV (26%)"}, "vibrations": "calculated", "log10_prefactor_per_second_at_400_C": 8.9}, "log10_rate_of_the_fastest_reaction_per_site_per_second": {"r²SCAN+rVV10": [-8.8, -6.0, -4.2], "rev-vdW-DF2": [-9.0, -6.2, -4.3], "optB88-vdW": [-9.1, -6.2, -4.4], "HSE06-D3(BJ)": [-8.8, -6.0, -4.2], "ωB97M-V": [-8.5, -5.8, -4.0], "spread": [0.6, 0.4, 0.4]}, "other_reactions": [{"equation": "MoOCl₃* + H₂ → MoHCl₃(OH)*", "r²SCAN+rVV10": {"top_eV": 2.19, "reaction_energy_eV": 1.09}, "notes_on_the_results": {"doubts": ["At 400 °C its product mostly falls back."]}}]}}, "comparison": {"about": "These are calculated steps on ideal slabs, and no forecast of whether or where a film grows, even where the methods agree. A rule that we built on such steps called 22 of 50 published cases of selective deposition rightly (44%), where always saying “no selectivity” gets 25. What follows comes from the same states as the rates above. The precursor's uptake is how often an empty site gains it for at least a second. Where the bound molecule stays that long, every collision is assumed to count, less any that a calculated saddle before that state turns back. Otherwise it's the collisions times the chance of its likeliest reaction that leaves its central atom there. It has a range where a product can fall back or carry that atom off, or where the whole molecule, if it ignored its neighbours, would fill most sites but leaves within a second, as the further step that uses that state up takes a second or no time. Where r²SCAN+rVV10 has a by-product leave within that second, its calculated exit is the further step, and gives no range.", "log10_of_the_precursor's_uptake_on_TiSi₂(001)_over_that_on_SiO₂": {"r²SCAN+rVV10": [2.7, 3.1, 3.3], "rev-vdW-DF2": [3.6, 3.8, 3.8], "optB88-vdW": [2.4, 2.8, 3.0], "spread": [1.2, 1.0, 0.8]}, "at_400_C": "By r²SCAN+rVV10, on TiSi₂(001) the precursor binds by 6.9 eV and stays, and is assumed to be taken up at every collision, which is an upper limit, as any barrier on its way in is left out. On SiO₂ the precursor is taken up by reacting (O–H* + MoOCl₄ → O–MoOCl₃* + HCl), at about 10^1 s⁻¹. On SiO₂ that reaction may have an easier way than the one that is given, so the rate may be too low. Its calculated uptake is at least tenfold faster on TiSi₂(001) by all 3 methods. It's over 1 s⁻¹ on both by all 3 methods."}, "run_times": {"about": "Measured hours of all the calculations that this pair draws on, most of which other records share. A card is a GPU.", "programs": ["dft", "dft", "PET-MAD-S 1.6.0", "simple-dftd3 1.7"], "r²SCAN+rVV10": {"core_hours": 270.99}, "rev-vdW-DF2": {"core_hours": 13.65}, "optB88-vdW": {"core_hours": 14.17}, "HSE06-D3(BJ)": {"core_hours": 8.16, "card_hours": 0.06}, "ωB97M-V": {"core_hours": 15.48, "card_hours": 0.13}, "searches, and other runs": {"core_hours": 185.64, "card_hours": 0.09}}}